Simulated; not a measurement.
{"guest": "Pt", "face": "NbSi₂(10-12)", "about": "Pt in place of Si, from the face inwards. That bears on whether it gathers at the face of a growing film of NbSi2, or is buried in it. The face was cut from the crystal with a = 4.81, c = 6.61 Å, with Si outermost.", "method": "Plane-wave PAW DFT in VASP 6.6.1, with its usual datasets at 450 eV. rev-vdW-DF2 made the structures, from the proposals of the learned potential PET-MAD. RPBE, BEEF-vdW and r²SCAN+rVV10 are single points on those, with all lengths scaled to each one's own lattice. The face is an ideal one, in a small cell with no other defect, and energies are electronic unless they say otherwise. The slab is Nb24Si52, 10.2 Å thick with its lowest 24 atoms held, in a cell of 1.02 nm² by 23.9 Å. Its k-mesh is 2×2 shifted for structures and 4×3 shifted for energies, which are extrapolated from a Gaussian smearing of 0.2 eV, and have a dipole correction. The slab's runs have no spin, and each state was tested for a magnet from one start in rev-vdW-DF2. As the clean slab relaxed, an atom moved by 0.39 Å from the ideal cut. Against rev-vdW-DF2's, lengths are +0.5% in RPBE, +0.0% in BEEF-vdW, -0.4% in r²SCAN+rVV10. The guest is counted from solid Pt, and the atom that it replaces from solid Si, which needn't be in equilibrium with this compound.", "search": "One Si atom was replaced in each of 4 of its planes. At each site, PET-MAD relaxed 32 starts up to 1.5 Å off the site, and DFT the lowest one or two that stayed within 2.4 Å of it and left the other atoms on theirs. Any structure in which whole planes of the film had slid was set aside, even if lower, since these values are for the unfaulted film. The guest may be lower between the atoms, on top of the face, or where a neighbour has filled the site, none of which is sought here, and nor is any barrier.", "known_errors": ["Our check against measurements, mostly quoted ones, had only lone atoms in pure metals, with no halogen and only two on a lattice site. It added the interstitials' zero-point energies. For the deepest H's energy against the enthalpy of solution in the bulk, in 14 cases (H), rev-vdW-DF2 was off by a mean 0.11 eV (24% of their mean size), and by 21% in the changes between them, which met our mark. The first figure is 42% in RPBE, 52% in BEEF-vdW and 23% in r²SCAN+rVV10. For the face's state against the deepest, beside the enthalpy of segregation, in 15 cases (C, S, Si and H), rev-vdW-DF2 was off by a mean 0.29 eV (23% of their mean size), and by 56% in the changes between them, which missed our mark. The first figure is 25% in RPBE, 25% in BEEF-vdW and 30% in r²SCAN+rVV10. Those on a lattice site were off by 0.70 eV (50%) and 0.75 eV (79%), against measurements that we had marked beforehand as weak.", "In random samples, the differences between a case's states and tops moved by a mean 0.01 eV (1% of their mean size) and at most 0.10 eV, in 174 cases, with two more k-points each way in rev-vdW-DF2. Lone atoms' formation energies then moved by a mean 0.01 eV (1% of their mean size) and at most 0.14 eV, in 171 cases. The Bader charges' grid wasn't tested.", "Our DFT code, a second code with its own datasets, differed on the energies between states and tops by a mean 0.02 eV (1% of their mean size) and at most 0.14 eV, in 122 cases, and in r²SCAN+rVV10 by a mean 0.02 eV (1% of their mean size) and at most 0.15 eV, in 122 cases. It didn't repeat the formation energies.", "On lattice sites, a larger slab moved those differences in rev-vdW-DF2 by a mean 0.11 eV (13% of their mean size) and at most 0.53 eV, in 18 cases, and the formation energies by a mean 0.09 eV (5% of their mean size) and at most 0.59 eV, in 20 cases.", "Between the atoms, a larger slab moved those differences in rev-vdW-DF2 by a mean 0.08 eV (4% of their mean size) and at most 0.37 eV, in 9 cases, and the formation energies by a mean 0.05 eV (4% of their mean size) and at most 0.20 eV, in 9 cases.", "With three times the starts, on the same potential, 1 of 119 states and 1 of 15 tops were new or over 0.05 eV lower."], "sites": [{"site_under_the_outermost_atoms_Å": 0.0, "the_guest_lies": "in the site", "formation_energy_eV": {"rev-vdW-DF2": 0.8, "RPBE": 0.59, "BEEF-vdW": 0.6, "r²SCAN+rVV10": 0.92, "range": "0.33 eV, 45% of their mean size", "signs": "agree"}, "energy_over_that_at_4.1_Å_eV": {"rev-vdW-DF2": -0.29, "RPBE": -0.47, "BEEF-vdW": -0.62, "r²SCAN+rVV10": -0.29, "range": "0.33 eV, 79% of their mean size", "signs": "agree"}, "in_rev-vdW-DF2": {"move_off_the_site_Å": 0.24, "height_over_the_clean_face's_outermost_atoms_Å": 0.22, "nearest_neighbours_Å": {"Nb": [2.68, 2.7, 2.77], "Si": [2.68, 2.7, 3.23]}, "bader_charge_e": -0.88, "largest_move_of_a_film_atom_Å": 0.11, "it_and_its_neighbours_Å": "Pt 0.00 0.00 0.22; Nb 1.17 -1.96 -1.17; Si -0.03 2.11 -1.43; Si -1.24 -0.97 -1.96; Nb 2.34 0.95 -0.74; Nb -2.39 0.98 -0.77; Si -1.17 -2.95 -0.35"}}, {"site_under_the_outermost_atoms_Å": 0.4, "the_guest_lies": "in the site", "formation_energy_eV": {"rev-vdW-DF2": 0.5, "RPBE": 0.29, "BEEF-vdW": 0.3, "r²SCAN+rVV10": 0.51, "range": "0.22 eV, 55% of their mean size", "signs": "agree"}, "energy_over_that_at_4.1_Å_eV": {"rev-vdW-DF2": -0.6, "RPBE": -0.77, "BEEF-vdW": -0.92, "r²SCAN+rVV10": -0.69, "range": "0.32 eV, 43% of their mean size", "signs": "agree"}, "in_rev-vdW-DF2": {"move_off_the_site_Å": 0.26, "height_over_the_clean_face's_outermost_atoms_Å": -0.2, "nearest_neighbours_Å": {"Si": [2.56, 2.57, 2.75], "Nb": [2.7, 2.79, 2.92]}, "bader_charge_e": -0.97, "largest_move_of_a_film_atom_Å": 0.54, "it_and_its_neighbours_Å": "Pt 0.00 0.00 -0.20; Si 1.05 -2.32 -0.47; Si 1.05 -0.71 -2.44; Nb -1.40 -1.84 -1.61; Si -0.12 2.17 -1.89; Nb 2.31 1.19 -1.21; Nb -2.50 1.17 -1.16"}}, {"site_under_the_outermost_atoms_Å": 1.9, "the_guest_lies": "in the site", "formation_energy_eV": {"rev-vdW-DF2": 0.68, "RPBE": 0.66, "BEEF-vdW": 0.8, "r²SCAN+rVV10": 0.78, "range": "0.14 eV, 19% of their mean size", "signs": "agree"}, "energy_over_that_at_4.1_Å_eV": {"rev-vdW-DF2": -0.42, "RPBE": -0.4, "BEEF-vdW": -0.42, "r²SCAN+rVV10": -0.43, "range": "0.03 eV, 7% of their mean size", "signs": "agree"}, "in_rev-vdW-DF2": {"move_off_the_site_Å": 0.1, "height_over_the_clean_face's_outermost_atoms_Å": -1.86, "nearest_neighbours_Å": {"Si": [2.5, 2.55, 2.65, 2.74, 2.87], "Nb": [2.69, 2.71, 2.74, 2.75, 2.89]}, "bader_charge_e": -1.28, "largest_move_of_a_film_atom_Å": 0.18, "it_and_its_neighbours_Å": "Pt 0.00 0.00 -1.86; Si 1.08 1.15 0.08; Si 0.06 -2.12 -0.44; Si -1.21 -1.89 -3.26; Nb -1.31 2.01 -0.65; Nb 2.39 -1.05 -1.14; Nb -2.45 -1.01 -1.19; Si 2.28 1.15 -2.86; Nb 1.17 -0.85 -4.19; Si -2.43 1.14 -2.86; Nb -0.06 2.23 -3.70"}}, {"site_under_the_outermost_atoms_Å": 4.1, "the_guest_lies": "in the site", "formation_energy_eV": {"rev-vdW-DF2": 1.1, "RPBE": 1.07, "BEEF-vdW": 1.21, "r²SCAN+rVV10": 1.21, "range": "0.14 eV, 12% of their mean size", "signs": "agree"}, "in_rev-vdW-DF2": {"move_off_the_site_Å": 0.13, "height_over_the_clean_face's_outermost_atoms_Å": -4.0, "nearest_neighbours_Å": {"Si": [2.51, 2.62, 2.63, 2.65, 2.78], "Nb": [2.7, 2.77, 2.79, 2.85, 2.86]}, "bader_charge_e": -1.25, "largest_move_of_a_film_atom_Å": 0.24, "it_and_its_neighbours_Å": "Pt 0.00 0.00 -4.00; Si 0.00 2.40 -3.25; Si 1.14 -1.86 -5.45; Si -0.11 -2.16 -2.50; Si 2.25 1.01 -4.96; Nb -0.08 0.28 -1.32; Nb 2.41 -1.14 -3.26; Si -2.43 1.01 -4.93; Nb -1.26 -0.89 -6.33; Nb -0.03 2.15 -5.87; Nb -2.51 -1.15 -3.25"}}], "run_times": ["rev-vdW-DF2 single points on a crystal at several volumes in VASP, 3 runs (1 to 9 atoms): 353 to 774 s each on 16 vCPUs (AMD EPYC, Intel Xeon).", "RPBE single points on a crystal at several volumes in VASP, 3 runs (1 to 9 atoms): 21 to 153 s each on 16 vCPUs (AMD EPYC).", "BEEF-vdW single points on a crystal at several volumes in VASP, 3 runs (1 to 9 atoms): 395 to 795 s each on 16 vCPUs (AMD EPYC).", "r²SCAN+rVV10 single points on a crystal at several volumes in VASP, 3 runs (1 to 9 atoms): 132 to 637 s each on 16 vCPUs (AMD EPYC).", "a search with the learned potential PET-MAD, 5 runs (76 atoms): 55 to 123 s each on 16 vCPUs (AMD EPYC).", "rev-vdW-DF2 relaxation of a slab in VASP, with the learned potential PET-MAD choosing the steps, 9 runs (76 atoms): 643 to 2,054 s each on 16 vCPUs (AMD EPYC, Intel Xeon).", "rev-vdW-DF2 single point on a slab in VASP, with Bader's charges by critic2, 6 runs (76 atoms): 550 to 1,041 s each on 16 vCPUs (AMD EPYC).", "RPBE, BEEF-vdW and r²SCAN+rVV10 single points on a slab in VASP, 5 runs (76 atoms): 2,386 to 5,394 s each on 16 vCPUs (AMD EPYC).", "rev-vdW-DF2 test for spin in VASP, 5 runs (76 atoms): 630 to 1,349 s each on 16 vCPUs (AMD EPYC, Intel Xeon)."]}